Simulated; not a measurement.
{"formula": "Ba2LaNbO6", "space_group": "C2/m", "property": "Seebeck coefficient against doping and temperature", "of": {"carriers": "holes"}, "method": {"name": "Boltzmann equation at a constant relaxation time, on HSE06's bands with spin–orbit coupling, as our own script fitted them to its levels and r²SCAN's", "program": "The DFT code and BoltzTraP2 26.3.1"}, "notes": ["BoltzTraP2 interpolated the bands from 444 k-points that symmetry leaves distinct, and misses further points near the edges by about 2 meV.", "Each mass is that of one parabolic band with as many holes and the same conductivity or Seebeck coefficient.", "The values without an axis are for grains of all orientations side by side. In so low a symmetry the axes are the conductivity's principal ones, which are found anew at each doping and temperature.", "While one sign of carrier conducts, the coefficient depends on how the relaxation time changes with energy, and not on its length. The second set of values has scattering in proportion to the density of states, which in doped crystals missed measurements by more, nearly always falling short, and sometimes had the wrong sign.", "Doping only moves the Fermi level in the static crystal's bands, which is crude at 10²¹ per cm³. Phonon drag and polarons are left out, and whether the crystal can be so doped or so heated isn't calculated.", "The remaining notes are on the crystal's structure and ground state.", "In a wide-gap oxide of Ti, V, Nb, Ta, Mo or W, the gap in r²SCAN is typically 0 to 15% below the measured edge of absorption, by our tests."], "caution": "Some of these results are doubtful; see the notes after them.", "values": {"net_doping_per_cm3": [1e+18, 1e+19, 1e+20, 1e+21], "seebeck_coefficient_microvolt_per_K": {"300 K": [756, 558, 360, 166], "600 K": [820, 622, 424, 227], "900 K": [866, 667, 469, 273]}, "seebeck_coefficient_with_scattering_by_density_of_states_microvolt_per_K": {"300 K": [715, 517, 321, 142], "600 K": [790, 592, 394, 199], "900 K": [836, 637, 439, 243]}, "seebeck_coefficient_by_axis_microvolt_per_K": {"best conducting": {"300 K": [760, 562, 364, 169], "600 K": [818, 620, 422, 224], "900 K": [858, 659, 461, 264]}, "second": {"300 K": [759, 561, 363, 170], "600 K": [819, 621, 423, 225], "900 K": [861, 663, 465, 268]}, "third": {"300 K": [744, 546, 348, 155], "600 K": [826, 628, 430, 237], "900 K": [887, 689, 491, 297]}}, "conductivity_over_relaxation_time_1e18_per_ohm_m_s": {"300 K": [0.0095, 0.095, 0.94, 8.7], "600 K": [0.0071, 0.071, 0.71, 6.7], "900 K": [0.0057, 0.057, 0.57, 5.5]}, "conductivity_over_relaxation_time_by_axis_1e18_per_ohm_m_s": {"best conducting": {"300 K": [0.012, 0.12, 1.2, 11], "600 K": [0.009, 0.09, 0.89, 8.5], "900 K": [0.007, 0.07, 0.7, 6.7]}, "second": {"300 K": [0.011, 0.11, 1.0, 9.7], "600 K": [0.008, 0.08, 0.79, 7.5], "900 K": [0.0063, 0.063, 0.63, 6.0]}, "third": {"300 K": [0.0063, 0.062, 0.62, 5.4], "600 K": [0.0045, 0.045, 0.45, 4.2], "900 K": [0.0039, 0.039, 0.38, 3.7]}}, "fermi_level_below_the_valence_band_top_eV": {"300 K": [-0.17, -0.11, -0.05, 0.02], "600 K": [-0.39, -0.27, -0.15, -0.02], "900 K": [-0.63, -0.45, -0.27, -0.09]}, "conductivity_mass_in_electron_masses": {"300 K": [3.0, 3.0, 3.0, 3.2], "600 K": [3.9, 3.9, 4.0, 4.2], "900 K": [4.9, 4.9, 4.9, 5.1]}, "seebeck_mass_in_electron_masses": {"300 K": [7.7, 7.7, 7.6, 7.1], "600 K": [6.3, 6.3, 6.3, 6.1], "900 K": [5.9, 5.9, 5.9, 5.9]}, "highest_power_factor_over_relaxation_time_1e10_W_per_m_K2_s": {"300 K": 24, "600 K": 35, "900 K": 41}, "doping_at_that_power_factor_per_cm3": {"300 K": 9e+20, "600 K": 1e+21, "900 K": 1e+21}, "seebeck_coefficient_at_that_power_factor_microvolt_per_K": {"300 K": 176, "600 K": 227, "900 K": 273}, "gap_of_these_bands_eV": 4.57}, "structure": {"cell": {"a": 10.529, "b": 6.092, "c": 6.171, "beta": 125.13}, "sites": [["Ba", "4i", 0.2478, 0, 0.7407], ["La", "2a", 0, 0, 0], ["Nb", "2d", 0, 0.5, 0.5], ["O", "4i", 0.2738, 0, 0.2012], ["O", "8j", 0.0402, 0.2687, 0.3152]], "relaxed_in": "r²SCAN", "starting_structure": "a measured one from the Crystallography Open Database"}, "ground_state": {"method": "r²SCAN", "program": "dft", "energy_above_hull_meV_per_atom": 0, "magnetic_order": "none"}, "notes_on_the_results": {"notes": ["The bands are r²SCAN's, corrected by a fit to HSE06's own levels at 56 k-points. Near the edges the fit misses a point that is left out of it by about 4 meV, on average.", "The bands have a gap of 4.57 eV, against a gap of 3.59 eV in r²SCAN with spin–orbit coupling. HSE06 places f bands only roughly, so these results would be unreliable if the narrow f bands of La lay near a band edge, which this calculation doesn't tell.", "Within 0.3 eV of their top, the valence bands have maxima at a point near k = (0.69, 0.33, −0.6) (4 valleys), at the zone-boundary point k = (1, 0, 0) (one valley, 0.09 eV lower), at a point near k = (0, 0.38, 0.5) (2 valleys, 0.14 eV lower), at the zone-boundary point k = (0.5, 0.5, −0.5) (2 valleys, 0.18 eV lower) and further off at other points. Here k is in the reciprocal axes of the conventional cell. Valleys with a barrier of under 15 meV between them count as one.", "The highest power factor is sought among the dopings of 10¹⁷ to 10²¹ per cm³ that give the coefficient the carriers' own sign, and leave the Fermi level within 0.5 eV of the gap. At 600 and 900 K it is still rising at one of those limits."], "on_the_method": {"known_error": "In our only tests with gaps over 1 eV in r²SCAN, on three oxides and TiCoSb, whose gaps reach 2.2 eV, it fell short of all 14 measured coefficients, typically by a third."}}, "run_times": {"this_property": ["r²SCAN+SOC single point with band energies, 7 runs (10 atoms, 60 k-points): from 9 s (bands at 10 k-points) to 36 s (bands at 150 k-points) on 16 vCPUs (AMD EPYC), summing to 2.3 min.", "Gaussian-process model of a hybrid's correction to the bands, 3 runs: 3 to 4 s each on 4 vCPUs (AMD EPYC), summing to 10 s.", "HSE06+SOC single point with band energies, 2 runs (10 atoms, 3×3×3 k-mesh, light settings): 76 s (bands at 26 k-points) and 2.1 min (bands at 20 k-points) on 16 vCPUs (AMD EPYC).", "BoltzTraP2, band interpolation and Boltzmann transport (10 atoms, 13 bands, 444 irreducible k-points): 8 s on 4 vCPUs (AMD EPYC).", "BoltzTraP2, band interpolation and search for valleys (10 atoms, 13 bands, 444 irreducible k-points): 4 s on 4 vCPUs (AMD EPYC).", "Together these used 92 vCPU-minutes."]}}